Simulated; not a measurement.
{"formula": "Hf4C2PS", "space_group": "P-6m2", "property": "orbital make-up of the electronic states", "method": {"name": "r²SCAN, with Löwdin's projections of the states", "program": "our DFT code", "known_error": "In our tests on 61 crystals, our DFT code and VASP agreed within 0.05 eV on a centre and 1 point on a share nine times in ten, but another choice of orbitals often changes a share by 10 to 60% of itself, and typically moves a centre by 0.1 eV, or by 0.3 for an early metal's d and 0.7 for a metal's p."}, "notes": ["Our DFT code projects the states on free atoms' orbitals, made orthogonal by Löwdin's method, and our own script averages over energy, so counts and shares are approximate.", "A shell's centre is the mean energy of the middle 80% of its filled states, over all its element's atoms, and its marks are the means around their 10% and 90% points. Its count includes its share of the bonds, so a formally empty shell has one too.", "Energies are from the Fermi level, and states are counted down to −17 eV. A shell may have gaps between its marks, so its centre is a mean and needn't be a level. Weight in a distant band can pull a mark far out, and the centre too.", "Densities of states are of both spins, and are converged to about 5%, except beside narrow peaks and in dips. Those at the Fermi level are averaged over about 0.1 eV, so beside a steep edge they take in its tail.", "The rest of the states lies in shells that aren't named, such as most elements' outer s, or in no orbital, as between the atoms. Most metals' empty p shells aren't projected on, so their neighbours' counts and shares take in part of that weight.", "These states are calculated without spin–orbit coupling, which would split Hf 5d."], "values": {"filled_shells": {"Hf 5d": {"electrons_per_atom": 2.9, "centre_eV": -3.76, "lower_mark_eV": null, "upper_mark_eV": -0.5}, "C 2p": {"electrons_per_atom": 3.4, "centre_eV": -3.54, "lower_mark_eV": -5.4, "upper_mark_eV": -2.5}, "P 3p": {"electrons_per_atom": 3.8, "centre_eV": -3.13, "lower_mark_eV": -5.4, "upper_mark_eV": -0.9}, "S 3p": {"electrons_per_atom": 4.6, "centre_eV": -5.39, "lower_mark_eV": -7.0, "upper_mark_eV": -3.3}}, "states_at_the_fermi_level_per_eV_per_atom": 0.33, "mean_states_per_eV_per_atom_in_ranges_from_the_fermi_level": {"−1.5 to 0 eV": 0.31, "−0.3 to 0 eV": 0.42, "0 to 0.3 eV": 0.25, "0 to 1.5 eV": 0.23}, "shares_at_the_fermi_level_percent": {"Hf 5d": 82, "C 2p": 5, "P 3p": 5, "S 3p": 2, "the rest": 6}, "states_at_the_fermi_level_per_eV_per_atom_of_its_element": {"Hf 5d": 0.54, "C 2p": 0.072, "P 3p": 0.12, "S 3p": 0.058}}, "structure": {"cell": {"a": 3.398, "c": 12.011}, "sites": [["Hf", "2g", 0, 0, 0.3498], ["Hf", "2h", "1/3", "2/3", 0.146], ["C", "2i", "2/3", "1/3", 0.2513], ["P", "1a", 0, 0, 0], ["S", "1d", "1/3", "2/3", 0.5]], "relaxed_in": "r²SCAN", "starting_structure": "a calculated one from the Open Quantum Materials Database"}, "ground_state": {"method": "r²SCAN", "program": "our DFT code", "energy_above_hull_meV_per_atom": 22, "magnetic_order": "none"}, "notes_on_the_results": {"notes": ["Part of Hf 5d lies far down, among the s bands, which pull its lower mark down to −9.9 eV, so that isn't given as a value.", "Within 1.5 eV of the Fermi level the density of states, per eV and atom and averaged over about 0.1 eV, is highest (0.44) at −0.20 eV. It stays above half of that from −1.13 to +0.23 eV. Within 1.5 eV of the Fermi level it is lowest (0.10) at +0.55 eV."]}, "run_times": {"this_property": ["Our DFT code, r²SCAN single point with density of states (8 atoms, 432 k-points, 2,904-point k-mesh for the density of states): 69 s on 4 vCPUs (AMD EPYC)."]}}